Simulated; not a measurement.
{"film": "amorphous In–Ga–Zn oxide (In:Ga:Zn = 1:2:1)", "defect": "one added H", "method": "Plane-wave PAW DFT in VASP 6.6.1, with the potentials In_d, Ga_d_GW, Zn, O and H, at 450 eV, in a periodic amorphous cell of about 72 metal atoms, made self-consistent at the one k-point (¼, ¼, ¼). Each run begins with a rough one in PBEsol, which in a charged cell gives a BRMIX warning, as it starts from neutral atoms. Every run is a single point at a structure that r²SCAN relaxed in our DFT code, in a cell that a learned potential had quenched. A defect's structure is a minimum from a search about one site. It needn't be the lowest there, nor its charge the stable one. The cell has one defect for about 100 O, and a uniform background cancels any charge. Its O are matched to the perfect film's by the least movement, which also names any vacant site, and a distance from the defect is from the nearest of that site and its H. r²SCAN and LAK are meta-GGAs, and HSE06 is a screened hybrid. A shift is a core electron's binding energy, as XPS sees it, less its element's mean in the perfect cell. An initial-state shift has no hole, and is that of the depth of r²SCAN's 1s level, for the metals too. A shift with the hole comes from the cost in total energy of taking an electron from one atom's O 1s, In 3d, Ga 2p or Zn 2p shell and out of the cell, while the valence electrons relax, without spin, and the atoms and the other core electrons are held. That cost less the 1s level's depth is set against its mean over eight O, or two atoms of that metal, drawn at random from the perfect cell, and the difference is added to the initial-state shift. A defect's cell is aligned with the perfect one on the levels of the half of the atoms that lie furthest from the defect. The atoms described are any hydroxyl's O, the nearest metal to any H on metal and, where electrons are trapped, the nearby metal or pair of metals whose spheres gain most s electrons in r²SCAN. Beside an H, those must also match the metals that hold the electrons in our DFT code. If that leaves no O or no metal, the most changed one is added, which is that within 4 Å whose 1s level the defect moves most, up or down. In, Ga and Zn count as bonded to O within 2.65, 2.35 and 2.5 Å, and to H within 2.45, 2.2 and 2.25, and H to O within 1.3.", "film's_making": "The film is modelled by 8 cubic, periodic and stoichiometric cells of 171 atoms, with no surface and no hydrogen of their own. A learned potential cooled each from a melt, at 10 K/ps from 1,900 to 700 K, at no pressure. r²SCAN relaxed the cells to zero pressure, though a cube keeps a shear stress of about 1 GPa, and aged them: it put a vacancy (neutral, and +2) or a proton at each O, or a hydride beside each metal atom, relaxed, undid that and relaxed again, and kept any form that was over 0.04 eV lower with no O–O or metal–metal bond. A wider search can still find lower ones. A sputtered or ALD film isn't made so, and its structure may differ.", "known_errors": "An initial-state shift can have the wrong sign beside a defect: in our first 450 or so defects, r²SCAN's hole added 0.4 to 1.0 eV at a hydroxyl, and took 0.3 to 1.0 eV from a metal with trapped electrons, 0.2 ± 0.1 from a hydride's metal and 0.1 ± 0.2 from an O beside a vacancy. Beside a charged defect that was alone, with no free carriers, the shifts would be roughly 0.2 eV higher for each positive charge and lower for each negative one, which can be 100% of them, and that isn't added. The few drawn atoms leave the zero of the shifts with a hole unsure by about 0.04 eV, or 8% of a shift of 0.5 eV. In five defects' cells, a cutoff of 600 eV or four k-points moved r²SCAN's shifts by at most 0.01 eV, or 2% of their mean size. Between gases, such shifts were within about 5% of those of PySCF with all electrons, though each metal had only two or three gases. No larger cell was tried, and no second code has repeated a film.", "lab_check": "Against hydroxyls' measured O 1s shifts in eight crystalline hydroxides and oxyhydroxides, r²SCAN's were 14% (0.16 eV) off on average, mostly too small, which passes our bar of 25%. LAK's and HSE06's were 12% off. In amorphous InGaZnO₄, ZnGa₂O₄ and ZnAl₂O₄, seven separations of O 1s from a metal's line, less the same in that metal's own oxide, were 92% (0.23 eV) off in r²SCAN, which misses that bar, though the sources themselves scatter by 0.1 to 0.3 eV. The shifts of metal–metal bonds in GaSe and InSe had the right sign and were 33% too small, but are too few for a test. No shift at a vacancy or a hydride was checked.", "series": "XPS shifts: added H atoms in amorphous In–Ga–Zn oxide (In:Ga:Zn = 1:2:1)", "cell": {"name": "cell 1, site 136", "atoms_with_no_defect": "In18 Ga36 Zn18 O99", "side_Å": 12.86, "film's_density_g/cm³": 5.66}, "charge": "+1", "hydrogen_is": "a hydroxyl", "atoms_within_4_Å_of_the_defect_or_described_below,_by_their_numbers_in_this_cell,_xyz_in_Å": "H 171: 0.00 0.00 0.00; O 139: 0.67 0.61 -0.38; O 136: -0.94 -1.51 0.59; Ga 37: 2.23 0.60 0.73; Ga 19: 0.60 0.34 -2.35; O 116: 0.37 -1.48 -2.05; Ga 48: 0.36 -1.72 2.00; Ga 43: -0.17 -2.65 -0.74; O 157: 2.05 -0.90 1.73; O 133: -1.30 1.98 1.82; O 155: -0.91 1.47 -2.63; Ga 45: -2.85 -1.39 0.06; Ga 51: 0.16 2.95 1.20; O 126: 1.76 2.14 1.60; O 149: -2.54 -1.25 -1.80; O 93: 1.33 -3.13 0.22; O 152: -0.41 -0.71 3.34; Zn 59: -2.84 1.91 0.69; O 86: 2.15 1.33 -2.58; O 147: -3.73 0.30 0.18; O 160: 0.13 3.72 -0.48; Zn 66: -2.58 0.40 -2.70; Ga 35: -0.95 3.19 -1.87; O 99: 3.87 0.61 -0.05", "about_this_form": ["The film doesn't go back once this defect is undone, so its changes include a lasting rearrangement."], "atoms": [{"line": "O 1s of atom 139", "is": "a hydroxyl's O", "neighbours_(and_how_many_O_each_metal_has)": "Ga at 1.92 Å (4 O), Ga at 1.99 Å (5 O); H at 0.981 Å", "from_the_defect_Å": 0.98, "in_the_perfect_film": "Ga at 1.85 Å (4 O), Ga at 1.89 Å (4 O), Ga at 1.91 Å (5 O)", "moved_from_there_Å": 0.6, "initial-state_shift_in_r²SCAN_eV": 0.61, "of_which_the_change_from_the_perfect_film_eV": 0.64, "shift_with_the_hole_eV": {"r²SCAN": 1.34, "LAK": 1.47, "HSE06": 1.35}}, {"line": "Zn 2p of atom 66", "is": "the most changed metal within 4 Å", "neighbours": "O at 1.88, 1.99, 2.05 and 2.10 Å; nearest metal Ga at 2.92 Å", "from_the_defect_Å": 3.76, "in_the_perfect_film": "O at 1.88, 1.96, 1.96 and 2.17 Å; nearest metal Ga at 2.96 Å", "moved_from_there_Å": 0.07, "initial-state_shift_in_r²SCAN_eV": 0.23, "of_which_the_change_from_the_perfect_film_eV": 0.42, "shift_with_the_hole_eV": {"r²SCAN": 0.18, "LAK": 0.17, "HSE06": 0.21}}], "other_atoms_within_4_Å": {"columns": "the atom (and its neighbours), its distance from the defect in Å, its initial-state shift in r²SCAN, and the change in that from the perfect film, in eV", "rows": ["O 136 (Ga3) 1.87 0.42 0.71", "Ga 37 (4 O) 2.42 -0.06 0.09", "Ga 19 (5 O, was 4 O) 2.45 -0.16 0.01", "O 116 (Ga3) 2.56 -0.18 -0.05", "Ga 48 (4 O, was 5 O) 2.67 0.18 0.11", "Ga 43 (4 O, was 5 O) 2.76 -0.23 -0.03", "O 157 (Ga3) 2.82 0.02 0.21", "O 133 (InGaZn) 2.99 0.05 0.02", "O 155 (Ga2Zn) 3.15 0.33 0.26", "Ga 45 (5 O) 3.17 0.17 0.37", "Ga 51 (4 O) 3.19 -0.23 -0.08", "O 126 (InGa2) 3.19 -0.11 -0.02", "O 149 (InGaZn) 3.35 -0.45 0.26", "O 93 (GaZn2, was Ga2Zn) 3.40 -0.30 -0.41", "O 152 (InGaZn2) 3.44 -0.04 -0.17", "Zn 59 (4 O) 3.49 0.24 -0.10", "O 86 (Ga2Zn) 3.61 -0.11 -0.21", "O 147 (Ga2Zn) 3.75 0.28 0.06", "O 160 (Ga2Zn2) 3.75 -0.12 0.02", "Ga 35 (5 O) 3.82 -0.09 0.11", "O 99 (Ga2Zn) 3.92 0.17 -0.08"]}, "initial-state_shifts_in_r²SCAN_of_the_cell's_98_O_other_than_a_hydroxyl's": {"mean_change_from_the_perfect_film_of_the_13_within_4_Å_eV": 0.05, "greatest_eV": {"here": 0.93, "at_the_same_sites_in_the_perfect_film": 0.74}, "number_over_+0.8_eV": {"here": 2, "at_the_same_sites_in_the_perfect_film": 0}}, "rough_addition_to_the_shifts_beside_the_defect_if_it_were_alone,_with_no_background_or_free_carriers,_as_a_point_charge_in_the_film's_calculated_static_permittivity_eV": 0.21, "mean_seconds_for_one_hole_on_16_vCPUs,_with_the_last_two_starting_from_r²SCAN's_orbitals": {"the start in PBEsol": 346, "r²SCAN": 614, "LAK": 652, "HSE06": 3206}, "run_times": ["r²SCAN ground state, with core levels and field gradients, in VASP, 2 runs (171 to 172 atoms): 694 to 783 s each on 16 vCPUs (AMD EPYC, Intel Xeon).", "single points with a core hole in r²SCAN, then LAK, then HSE06, in VASP, 2 runs (172 atoms): 4,817 to 4,822 s each on 16 vCPUs (AMD EPYC, Intel Xeon).", "LAK ground state, with core levels and field gradients, in VASP (172 atoms): 1,350 s on 16 vCPUs (Intel Xeon).", "HSE06 ground state, with core levels and field gradients, in VASP (172 atoms): 2,261 s on 16 vCPUs (AMD EPYC)."]}